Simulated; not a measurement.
{"formula": "C3H4EuN4O3", "space_group": "P2_1/c", "property": "Bader charges", "method": {"name": "r²SCAN+rVV10, with Bader's analysis of the density", "program": "our DFT code", "known_error": "In our tests on over 100 crystals, our DFT code's and VASP's mean charges of an element differed by 0.01 e in the median, and by about 0.3 e at most, in perchlorates, where our DFT code's match a calculation with all the electrons."}, "notes": ["Sites are numbered by element in the order of the structure's list, and are given only where an element's atoms differ by 0.05 e or more.", "A Bader charge is not an oxidation state: in a salt it's usually smaller, and in an alloy it also counts how the atoms share the space.", "Our own script averages the atoms' charges, and gives any maximum of the density on a bond between two like atoms of a non-metal or metalloid to those atoms.", "The remaining notes are on the crystal's structure and ground state.", "r²SCAN can make the volume of a compound of divalent Eu 5% too small.", "r²SCAN puts europium's filled 4f states too high, so the real gap may be much wider than r²SCAN's.", "r²SCAN+rVV10 can choose the wrong magnetic order, or give one to a crystal that really has none."], "caution": "The crystal's structure or ground state is in some doubt; see the notes after the results.", "structure": {"cell": {"a": 7.723, "b": 6.994, "c": 12.868, "beta": 99.23}, "sites": [["Eu", "4e", 0.0071, 0.223, 0.1957], ["C", "4e", 0.1575, 0.6322, 0.0748], ["C", "4e", 0.1809, 0.13, 0.9605], ["C", "4e", 0.3861, 0.5531, 0.7883], ["O", "4e", 0.1775, 0.7131, 0.9946], ["O", "4e", 0.2212, 0.5339, 0.7705], ["O", "4e", 0.2144, 0.1601, 0.0542], ["N", "4e", 0.1401, 0.5518, 0.1538], ["N", "4e", 0.1489, 0.0998, 0.8687], ["N", "4e", 0.4691, 0.5903, 0.8862], ["N", "4e", 0.4815, 0.538, 0.7105], ["H", "4e", 0.3924, 0.6257, 0.94], ["H", "4e", 0.3859, 0.0301, 0.7747], ["H", "4e", 0.4045, 0.1338, 0.6016], ["H", "4e", 0.417, 0.005, 0.1399]], "relaxed_in": "r²SCAN+rVV10", "starting_structure": "a calculated one from the Open Quantum Materials Database"}, "values": {"mean_charges_e": {"Eu": 1.69, "C": 2.01, "O": -1.31, "N": -1.42, "H": 0.48}, "charges_of_unlike_sites_e": {"N1": -1.54, "N2": -1.53, "N3": -1.31, "N4": -1.31}, "mean_basin_volumes_Å3": {"Eu": 18.2, "C": 5.6, "O": 16.5, "N": 17.8, "H": 3.0}}, "ground_state": {"method": "r²SCAN+rVV10", "program": "our DFT code", "energy_above_hull_meV_per_atom": 79, "magnetic_order": "ferromagnetic", "kind_of_order_is_decided_in_this_method": false}, "notes_on_the_results": {"notes": ["The basins leave out 2% of the cell, where the density is under 0.001 electrons per bohr³.", "The remaining notes are on the crystal's structure and ground state.", "The magnetic order is undecided, since the lowest states are too close to rank with confidence."]}, "run_times": {"this_property": ["Our DFT code, r²SCAN+rVV10 single point with Bader charges (60 atoms, 64 k-points, spin-polarised): 2.5 min on 16 vCPUs (AMD EPYC)."]}}